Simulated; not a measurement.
{"material": "amorphous SiO₂/largely crystalline HfO₂ with an oxide layer of 75% Ca and 25% Sn", "family": "dipole layers between amorphous silica and largely crystalline hafnia", "design": {"dopant": "Sn", "codopant": "Ca", "share": 75}, "added_cations_1e14_per_cm2": {"Ca": 5.44, "Sn": 1.81}, "method": "Learned potentials made this structure. NEP89 quenched the two films, and PET-MAD relaxed them, and then, with every mass set to 25 u, melted the middle of the stack at 5000 K, held it at 3200 K for 4.5 ps, cooled it to 1400 K in 9 ps and then to 100 K, and relaxed it. r²SCAN at 500 eV (PAW, Γ point, dipole correction) then relaxed it for up to 12 steps, towards 0.12 eV/Å. Atoms tagged 0 stayed where the potentials put them, and those tagged 2 moved as one body. The undoped stacks' and crystalline oxides' values were calculated beforehand in the DFT code, with the same PAW files. A threshold shift is the vacuum step of a blank, which is the same stack with a layer of HfO₂, less this stack's.", "check_against_measurements": "This method missed its check: for six elements, differences between mean shifts were 0.32 V off, where 0.25 was allowed and predicting no change gives 0.44. That supports a large change's direction, and not its size. The other quantities are unchecked. No measured shift was compared for Ca. No measured shift was compared for Sn.", "limits": "There is no silicon channel, gate metal or fixed charge, and the layer was put at the interface by hand. The potentials have no explicit long-range electrostatics. PET-MAD's energies favour large dipoles more than r²SCAN's do, so it probably exaggerates differences between layers. The slab's free faces can set its gap. The melt's height is fixed by an assumed volume for each oxide, which the added thickness mostly repeats.", "note": "This is one small glass. Its step scatters from glass to glass by 0.6 to 1.2 V, depending on the layer, so only the mean of many is a prediction. A state's shares are as the DFT code divides it among the atoms, and another division would give other shares.", "zero_of_the_shifts": "The blank only adds HfO₂ to HfO₂, which should shift nothing, yet its vacuum step lies 0.26 ± 0.05 V from that of the stack with no layer, for an unknown cause. So the zero of these shifts is unsure by about that much, and those from the blank were mostly more negative than the measured ones.", "threshold_shift_of_all_cells_V": {"mean": -0.666, "standard_error": 0.08, "cells": 123, "mean_from_the_stack_with_no_layer": -0.394}, "r2SCAN": {"vacuum_step_hafnia_less_silica_eV": -0.291, "slab_gap_eV": 3.499, "highest_filled_state_shares": {"Si": 0.0, "O": 0.94, "Hf": 0.05, "Ca": 0.01, "Sn": 0.0}, "lowest_empty_state_shares": {"Si": 0.03, "O": 0.56, "Hf": 0.07, "Ca": 0.05, "Sn": 0.29}, "threshold_shift_V": -1.55, "largest_force_left_eV_per_angstrom": 0.119, "dopants": {"Ca": {"effective_coordination_number": 5.25, "oxygen_bond_angstrom": 2.387, "share_of_its_oxygens_on_Si": 0.42, "share_of_its_oxygens_on_Hf": 0.61}, "Sn": {"effective_coordination_number": 5.23, "oxygen_bond_angstrom": 2.041, "share_of_its_oxygens_on_Si": 0.4, "share_of_its_oxygens_on_Hf": 0.5}}, "Si_O_Si_bridges": 44, "oxygens_on_one_Si": 8, "O_O_bonds": 0}, "structure_from_the_learned_potentials": {"cell_angstrom": [10.5, 10.5, 29.0], "elements": "Si O O O O Si Si O O O Si O Si O O Si Si O Si Si O O O O O O O Si O O Si O O O O O O O Si O Si Si O O Si O Si O O O O Si O O O O Si O O O Si O O Si O O Si O O Si Si Si O O O O Hf O O Hf Hf O O O O O Hf O O O O O Hf O O O Hf O O O O O O Hf O O Hf Hf Hf O O O O O Hf O O Hf Hf Hf O O Hf O O Hf O O O O Hf Hf O O Hf O Hf O Hf Hf O Hf Hf O O O O O Ca Sn O Sn Ca O Ca Ca Ca O O O Ca O", "tags": "111110100100100011010101010011010011110010011010100100100001111001011011112111211211121112121122212211112122121221111112222221212122112222122222111111111111111111", "positions_angstrom": [[7.204, 4.404, 14.097], [5.064, 9.85, 13.628], [1.825, 8.004, 11.177], [7.931, 10.029, 11.872], [10.365, 6.867, 13.337], [1.683, 9.349, 6.021], [9.172, 6.833, 9.73], [3.358, 4.165, 8.617], [4.925, 0.256, 5.778], [8.378, 8.108, 10.29], [9.61, 0.079, 6.205], [5.833, 0.377, 8.245], [3.902, 2.542, 11.365], [0.012, 7.313, 8.897], [5.95, 8.423, 5.449], [5.747, 9.278, 8.515], [8.184, 2.207, 10.098], [2.566, 3.162, 12.064], [7.364, 8.308, 6.293], [6.55, 3.204, 11.474], [2.105, 6.207, 7.864], [0.293, 4.308, 12.555], [8.967, 1.576, 6.027], [9.27, 1.174, 13.366], [4.511, 8.769, 7.57], [5.93, 9.043, 10.134], [7.072, 8.589, 7.876], [4.584, 9.181, 5.976], [9.434, 1.372, 10.694], [2.738, 10.23, 12.059], [1.116, 0.447, 8.326], [6.573, 8.113, 15.554], [8.209, 4.13, 6.717], [3.106, 8.949, 5.298], [6.781, 7.82, 12.471], [2.56, 5.686, 12.425], [6.787, 1.69, 10.855], [4.561, 1.504, 12.403], [8.014, 2.541, 6.949], [8.266, 6.064, 8.618], [7.177, 8.692, 11.198], [0.682, 6.831, 7.492], [0.907, 7.991, 6.414], [0.132, 9.838, 12.052], [3.802, 0.243, 13.172], [1.533, 2.036, 8.311], [9.353, 0.369, 12.003], [8.243, 2.182, 8.521], [1.522, 4.86, 10.189], [2.145, 10.183, 7.333], [6.48, 2.259, 6.541], [1.524, 9.59, 11.218], [10.131, 0.107, 7.763], [10.202, 5.732, 6.836], [6.698, 3.168, 13.097], [7.892, 6.78, 6.124], [8.597, 5.654, 7.068], [3.987, 2.076, 7.351], [8.492, 9.428, 5.886], [9.502, 5.916, 11.004], [1.664, 4.494, 11.755], [3.593, 6.444, 10.11], [7.868, 3.752, 10.676], [5.31, 1.259, 6.982], [0.48, 10.253, 5.327], [3.541, 1.904, 9.95], [3.064, 2.584, 8.549], [1.336, 10.306, 9.796], [4.137, 7.678, 12.466], [2.675, 5.5, 9.184], [3.066, 7.015, 11.562], [9.747, 5.648, 12.595], [1.685, 10.371, 18.061], [9.323, 2.883, 18.941], [1.812, 9.432, 21.888], [9.196, 8.67, 16.204], [7.369, 9.418, 16.905], [8.935, 5.501, 17.768], [8.81, 9.432, 21.887], [2.747, 0.242, 16.303], [1.747, 6.574, 19.533], [3.562, 9.106, 23.701], [2.935, 7.989, 18.86], [7.044, 5.467, 19.968], [0.055, 0.365, 20.077], [1.807, 1.46, 21.687], [10.484, 4.181, 18.038], [0.017, 5.367, 19.979], [3.492, 5.534, 20.088], [5.311, 4.181, 21.887], [1.567, 2.845, 18.686], [8.812, 4.184, 21.89], [5.199, 5.014, 19.205], [5.79, 10.097, 17.998], [3.56, 1.413, 23.641], [0.06, 6.666, 23.652], [3.562, 0.045, 22.17], [8.954, 0.223, 17.822], [7.061, 6.664, 23.646], [1.812, 4.184, 21.886], [1.436, 7.992, 16.453], [6.974, 0.25, 20.142], [3.676, 0.241, 20.06], [5.334, 1.244, 19.138], [0.063, 3.854, 23.7], [7.614, 8.001, 18.496], [5.31, 7.96, 23.277], [0.06, 0.047, 22.172], [8.18, 2.221, 16.749], [7.059, 3.854, 23.702], [7.4, 0.702, 15.747], [0.06, 9.108, 23.7], [8.808, 1.46, 21.69], [2.515, 3.374, 15.662], [3.18, 3.49, 17.495], [5.09, 6.796, 18.048], [3.961, 6.778, 15.156], [8.707, 1.167, 19.595], [8.764, 6.64, 19.392], [8.81, 7.96, 23.278], [8.812, 6.712, 21.693], [3.562, 6.664, 23.649], [5.31, 2.709, 23.276], [5.308, 1.459, 21.691], [0.06, 1.414, 23.643], [1.895, 1.11, 19.558], [7.059, 9.106, 23.701], [4.893, 4.485, 17.208], [5.308, 6.707, 21.693], [0.804, 0.07, 15.684], [8.811, 2.709, 23.276], [1.81, 7.961, 23.281], [0.01, 7.811, 19.036], [4.49, 3.123, 19.35], [0.061, 5.299, 22.178], [5.312, 9.431, 21.885], [3.562, 5.298, 22.176], [7.061, 1.413, 23.648], [0.133, 9.164, 17.473], [7.061, 5.296, 22.175], [1.809, 6.712, 21.696], [1.811, 2.709, 23.273], [7.062, 0.047, 22.174], [3.56, 3.855, 23.701], [6.035, 5.504, 14.255], [8.481, 5.009, 13.37], [7.434, 3.724, 15.543], [6.993, 2.171, 18.342], [3.802, 4.736, 14.421], [3.391, 7.518, 16.935], [2.988, 0.908, 14.373], [5.403, 7.791, 13.987], [0.164, 8.628, 14.484], [10.024, 3.038, 16.394], [0.652, 2.111, 14.626], [5.307, 8.486, 19.551], [6.782, 6.041, 16.597], [1.859, 5.304, 17.893], [5.038, 3.721, 11.192], [3.747, 1.511, 17.554], [6.909, 0.8, 13.609], [3.925, 9.262, 16.18]]}, "structure_after_r2SCAN": {"cell_angstrom": [10.5, 10.5, 29.0], "elements": "Si O O O O Si Si O O O Si O Si O O Si Si O Si Si O O O O O O O Si O O Si O O O O O O O Si O Si Si O O Si O Si O O O O Si O O O O Si O O O Si O O Si O O Si O O Si Si Si O O O O Hf O O Hf Hf O O O O O Hf O O O O O Hf O O O Hf O O O O O O Hf O O Hf Hf Hf O O O O O Hf O O Hf Hf Hf O O Hf O O Hf O O O O Hf Hf O O Hf O Hf O Hf Hf O Hf Hf O O O O O Ca Sn O Sn Ca O Ca Ca Ca O O O Ca O", "tags": "111110100100100011010101010011010011110010011010100100100001111001011011112111211211121112121122212211112122121221111112222221212122112222122222111111111111111111", "positions_angstrom": [[7.061, 4.738, 14.042], [4.954, 10.047, 13.625], [1.794, 8.101, 11.164], [7.928, 10.173, 11.726], [10.38, 7.05, 13.33], [1.683, 9.349, 6.021], [9.16, 6.868, 9.726], [3.358, 4.165, 8.617], [4.925, 0.256, 5.778], [8.358, 8.144, 10.27], [9.61, 0.079, 6.205], [5.833, 0.377, 8.245], [3.881, 2.672, 11.325], [0.012, 7.313, 8.897], [5.95, 8.423, 5.449], [5.747, 9.278, 8.515], [8.182, 2.351, 10.092], [2.532, 3.276, 11.999], [7.364, 8.308, 6.293], [6.52, 3.412, 11.405], [2.105, 6.207, 7.864], [0.278, 4.462, 12.611], [8.967, 1.576, 6.027], [9.143, 1.332, 13.296], [4.511, 8.769, 7.57], [5.916, 9.066, 10.123], [7.072, 8.589, 7.876], [4.584, 9.181, 5.976], [9.465, 1.566, 10.681], [2.685, 10.362, 12.069], [1.116, 0.447, 8.326], [6.338, 8.429, 15.54], [8.209, 4.13, 6.717], [3.106, 8.949, 5.298], [6.791, 8.036, 12.515], [2.548, 5.813, 12.408], [6.807, 1.855, 10.908], [4.547, 1.662, 12.379], [8.014, 2.541, 6.949], [8.266, 6.064, 8.618], [7.182, 8.791, 11.174], [0.682, 6.831, 7.492], [0.907, 7.991, 6.414], [0.086, 9.98, 12.032], [3.712, 0.458, 13.171], [1.533, 2.036, 8.311], [9.318, 0.521, 11.949], [8.243, 2.182, 8.521], [1.49, 4.928, 10.186], [2.145, 10.183, 7.333], [6.48, 2.259, 6.541], [1.493, 9.683, 11.24], [10.131, 0.107, 7.763], [10.202, 5.732, 6.836], [6.627, 3.491, 13.023], [7.892, 6.78, 6.124], [8.597, 5.654, 7.068], [3.987, 2.076, 7.351], [8.492, 9.428, 5.886], [9.493, 5.994, 11.028], [1.641, 4.617, 11.769], [3.57, 6.49, 10.079], [7.83, 3.92, 10.562], [5.31, 1.259, 6.982], [0.48, 10.253, 5.327], [3.538, 1.929, 9.953], [3.064, 2.584, 8.549], [1.322, 10.343, 9.794], [4.165, 7.828, 12.313], [2.675, 5.5, 9.184], [3.048, 7.117, 11.512], [9.736, 5.82, 12.634], [1.336, 10.823, 17.942], [8.936, 3.295, 18.747], [1.439, 9.916, 21.788], [8.909, 9.122, 16.084], [7.057, 9.833, 16.821], [8.61, 5.96, 17.674], [8.438, 9.916, 21.787], [2.469, 0.689, 16.201], [1.396, 7.019, 19.426], [3.19, 9.59, 23.601], [2.6, 8.408, 18.747], [6.685, 5.934, 19.855], [-0.317, 0.817, 19.982], [1.435, 1.944, 21.587], [10.137, 4.622, 17.924], [-0.337, 5.808, 19.873], [3.131, 5.98, 19.984], [4.938, 4.665, 21.787], [1.194, 3.273, 18.633], [8.439, 4.668, 21.79], [4.841, 5.484, 19.114], [5.468, 10.528, 17.89], [3.188, 1.897, 23.541], [-0.313, 7.15, 23.552], [3.19, 0.529, 22.07], [8.63, 0.642, 17.74], [6.689, 7.148, 23.546], [1.44, 4.668, 21.786], [1.102, 8.335, 16.392], [6.608, 0.691, 20.042], [3.316, 0.69, 19.963], [4.98, 1.681, 19.03], [-0.309, 4.338, 23.6], [7.304, 8.449, 18.414], [4.938, 8.444, 23.177], [-0.312, 0.531, 22.072], [7.902, 2.599, 16.697], [6.687, 4.338, 23.602], [7.119, 1.107, 15.639], [-0.312, 9.592, 23.6], [8.436, 1.944, 21.59], [2.215, 3.64, 15.621], [2.817, 3.895, 17.463], [4.76, 7.213, 17.968], [3.746, 7.16, 15.073], [8.337, 1.603, 19.508], [8.432, 7.09, 19.318], [8.438, 8.444, 23.178], [8.44, 7.196, 21.593], [3.19, 7.148, 23.549], [4.938, 3.193, 23.176], [4.936, 1.943, 21.591], [-0.312, 1.898, 23.543], [1.521, 1.524, 19.467], [6.687, 9.59, 23.601], [4.488, 4.93, 17.042], [4.936, 7.191, 21.593], [0.566, 0.44, 15.542], [8.439, 3.193, 23.176], [1.438, 8.445, 23.181], [-0.326, 8.258, 18.958], [4.168, 3.587, 19.226], [-0.311, 5.783, 22.078], [4.94, 9.915, 21.785], [3.189, 5.782, 22.076], [6.689, 1.897, 23.548], [-0.173, 9.581, 17.378], [6.689, 5.78, 22.075], [1.437, 7.196, 21.596], [1.439, 3.193, 23.173], [6.69, 0.531, 22.074], [3.188, 4.339, 23.601], [5.895, 5.855, 14.127], [8.438, 5.251, 13.416], [7.136, 4.112, 15.52], [6.64, 2.585, 18.239], [3.694, 5.029, 14.613], [3.077, 7.911, 16.826], [2.882, 1.233, 14.282], [5.287, 8.013, 13.92], [-0.068, 8.904, 14.436], [9.716, 3.472, 16.276], [0.361, 2.512, 14.546], [4.949, 8.943, 19.466], [6.523, 6.406, 16.575], [1.505, 5.718, 17.784], [5.0, 3.846, 11.052], [3.422, 1.928, 17.515], [6.8, 1.002, 13.471], [3.582, 9.668, 16.132]]}, "run_times": ["melt and quench of 2 cells with the learned potential PET-MAD, 64 runs (162 atoms): 1,901 to 6,134 s each on 4 vCPUs (AMD EPYC, Intel Xeon).", "r²SCAN relaxation, 128 runs (162 atoms): 123 to 1,045 s each on 16 vCPUs (AMD EPYC, Intel Xeon).", "HSE06 single point, 4 runs (162 atoms): 644 to 1,051 s each on 16 vCPUs (Intel Xeon)."]}